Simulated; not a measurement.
{"material": "amorphous Si₃₆Se₃₃Te₃₁", "family": "selector and phase-change alloys", "design": {"base": "Te", "second": "Si", "second_percent": 36, "third": "Se", "third_percent": 33, "fourth": null, "fourth_percent": 0}, "nominal_atomic_percent": {"Se": 33.0, "Si": 36.0, "Te": 31.0}, "method": "One cell of this glass, which learned potentials quenched from the melt and DFT then relaxed. One cell's values scatter about the glass's. The melts were cooled under a load, which was chosen to bring six trial glasses near their measured densities. So fast a quench leaves more disorder than a real glass has, and the composition may really crystallise or unmix. VASP then calculated the cells in r²SCAN+rVV10 at one k-point, without spin. A cell counts as relaxed if no force is over 0.15 eV/Å. A learned potential proposes how the ions follow a strain or a field, and directions in which it slides are pinned. That can leave one cell's modulus a fifth too high. The moduli are Voigt's averages, an upper bound. Neighbours are counted within 0.4 Å of the sum of their covalent radii but not across four-membered rings, and their means are over the atoms. The mean bond length averages each kind of bond's median. The formation energy is from the elements' crystals and molecules, whose runs had their own cutoff and k-meshes, with no correction. The electrons' responses are plain r²SCAN's. The spectrum is of independent electrons on a finer mesh, with the empty bands raised by HSE06's shift. Tauc's line is fitted where α is 100,000 to 400,000 per cm. The index is at 1550 nm, from that spectrum alone. The index leaves out the defects' absorption, below the Tauc gap or under 0.25 eV in r²SCAN. A nearly gapless cell's index can be a fifth from the others'.", "check_against_measurements": {"summary": "Against measurements on chalcogenide films and glasses, this method's mean error, and its root-mean-square error in a change, were: density 3% low and 4% (32 cases, and 1 with no value); Young's modulus 14% low and 20% (32 cases); index 7% high and 11% (18 cases); dielectric constant κ 4% high and 24% (8 cases, and 2 with no value); Tauc gap 22% low and 29% (27 cases). Over amorphous materials of all sorts, they were 1% high and 2% for 50 bond lengths, and 1% high and 13% for 53 coordination numbers. Between like materials the Tauc gap did no better than predicting no change. There were too few cases to judge dielectric constant κ. No formation energy or thermal conductivity was compared.", "properties": {"density": {"bar": "met", "least_change_taken_as_resolved": "10%"}, "Young's modulus": {"bar": "missed, with an error in a change of 20%, against a bar of 13% and 44% for predicting no change", "least_change_taken_as_resolved": "22%"}, "refractive index": {"bar": "missed, with an error in a change of 11%, against a bar of 3.5% and 22% for predicting no change", "least_change_taken_as_resolved": "13%"}, "mean bond length": {"bar": "missed, with an error in a change of 2.7% among films, against a bar of 2% and 22% for predicting no change", "least_change_taken_as_resolved": "4%"}, "mean coordination number": {"bar": "missed, with an error in a change of 13% (15% among films), against a bar of 10% and 69% for predicting no change", "least_change_taken_as_resolved": "17%"}}, "failed": {"Tauc gap, between like materials": "an error in a change of 29%, against a bar of 9% and 24% for predicting no change"}}, "atoms_in_the_cell": {"Se": 33, "Si": 36, "Te": 31}, "density_g_per_cm3": 3.74, "youngs_modulus_gpa": 16.139, "mean_coordination": 2.76, "mean_bond_length_angstrom": 2.419, "formation_energy_ev_per_atom": -0.173, "static_dielectric_constant": 9.478, "refractive_index": 2.528, "tauc_gap_ev": 1.436, "bulk_modulus_gpa": 12.52, "shear_modulus_gpa": 6.279, "electronic_dielectric_constant": 6.766, "hse06_gap_between_levels_at_gamma_ev": 0.709, "failures": [], "structure_from_the_learned_potential": {"cubic_cell_side_angstrom": 14.991, "positions_angstrom": {"Se": [[4.779, 12.385, 4.449], [0.181, 4.447, 4.709], [11.541, 5.662, 12.919], [1.809, 0.979, 12.333], [10.79, 8.582, 6.729], [2.501, 10.857, 6.898], [13.436, 4.294, 8.102], [4.784, 3.541, 12.507], [9.941, 10.572, 3.266], [9.149, 4.057, 2.084], [6.278, 3.408, 9.051], [13.412, 10.404, 4.655], [3.951, 5.901, 7.53], [14.329, 13.045, 11.729], [14.315, 6.878, 10.573], [6.6, 7.045, 10.165], [1.224, 3.1, 0.584], [0.024, 7.39, 14.143], [13.619, 1.089, 13.812], [11.397, 1.133, 7.305], [1.329, 11.537, 3.436], [7.388, 9.942, 6.217], [14.105, 0.966, 9.835], [2.147, 14.217, 5.541], [2.135, 13.635, 9.32], [12.201, 9.399, 12.652], [10.804, 7.294, 9.888], [1.645, 14.606, 0.821], [10.449, 12.208, 6.851], [2.864, 2.234, 7.682], [10.219, 3.599, 10.044], [1.705, 4.242, 10.265], [3.979, 8.721, 4.488]], "Si": [[8.057, 11.239, 4.46], [0.711, 7.992, 12.031], [1.25, 1.424, 2.176], [2.831, 2.019, 3.829], [2.202, 4.426, 8.023], [10.165, 1.634, 5.42], [4.381, 8.709, 0.547], [8.82, 13.204, 5.546], [5.579, 2.957, 2.748], [1.479, 12.882, 7.267], [8.882, 2.342, 11.484], [14.84, 13.784, 9.616], [7.701, 5.645, 11.681], [13.211, 8.705, 14.602], [8.024, 3.713, 0.069], [5.342, 9.09, 2.656], [0.212, 5.17, 6.882], [1.778, 1.474, 5.837], [12.335, 7.37, 11.597], [3.685, 4.969, 11.1], [9.994, 5.563, 11.173], [11.317, 9.475, 4.693], [6.801, 3.514, 11.273], [0.869, 1.208, 14.378], [0.956, 10.026, 1.749], [6.4, 11.864, 14.099], [3.142, 10.839, 4.697], [14.175, 8.233, 4.418], [12.733, 2.809, 6.501], [14.627, 2.232, 5.272], [7.655, 13.679, 11.06], [6.208, 11.283, 3.032], [7.52, 3.855, 3.72], [5.19, 5.383, 9.389], [14.632, 0.312, 11.951], [9.352, 10.248, 7.351]], "Te": [[10.045, 14.65, 3.86], [13.763, 10.876, 0.75], [6.38, 9.33, 14.084], [0.785, 7.643, 2.574], [6.98, 12.936, 1.317], [4.385, 12.799, 12.863], [7.802, 2.4, 5.871], [13.989, 12.637, 7.587], [7.606, 6.066, 14.174], [11.897, 7.181, 3.647], [1.302, 10.211, 11.064], [3.612, 4.381, 3.436], [4.95, 0.709, 3.673], [9.503, 0.201, 10.321], [6.958, 12.188, 9.082], [7.345, 7.526, 2.594], [9.775, 2.348, 13.843], [3.591, 6.388, 0.164], [2.687, 8.361, 9.48], [8.589, 12.338, 12.938], [2.64, 10.41, 14.894], [11.313, 3.704, 4.633], [14.958, 7.693, 6.774], [14.005, 0.932, 3.243], [6.093, 2.17, 0.436], [5.652, 0.006, 11.743], [3.237, 7.26, 12.244], [7.247, 6.04, 4.931], [8.845, 10.131, 9.789], [7.18, 14.456, 7.013], [11.606, 7.077, 0.822]]}}, "structure_relaxed_by_dft": {"cubic_cell_side_angstrom": 14.981, "positions_angstrom": {"Se": [[4.382, 12.497, 3.523], [0.197, 4.452, 4.684], [11.535, 5.51, 12.93], [1.938, 0.921, 12.281], [10.677, 8.633, 6.892], [2.926, 11.036, 6.82], [13.349, 4.316, 7.967], [4.794, 3.486, 12.539], [9.754, 10.598, 3.447], [9.235, 4.128, 1.97], [6.149, 3.263, 9.042], [13.233, 10.343, 4.697], [3.904, 5.877, 7.551], [14.36, 13.046, 11.638], [14.329, 6.863, 10.603], [6.668, 6.931, 10.048], [1.481, 3.084, 0.533], [14.971, 7.37, 14.158], [13.786, 1.048, 13.841], [11.373, 1.174, 7.251], [1.062, 11.384, 3.67], [7.261, 9.812, 6.32], [14.197, 0.996, 9.806], [2.374, 14.306, 5.536], [2.248, 13.608, 9.31], [12.095, 9.289, 12.644], [10.918, 7.065, 9.848], [1.903, 14.593, 0.818], [10.127, 12.275, 7.123], [2.772, 2.234, 7.76], [10.17, 3.446, 10.007], [1.674, 4.235, 10.32], [4.071, 8.799, 4.42]], "Si": [[7.88, 11.254, 4.68], [0.733, 7.96, 12.053], [1.523, 1.433, 2.164], [3.002, 2.105, 3.875], [2.147, 4.43, 8.061], [10.061, 1.697, 5.412], [4.32, 8.827, 0.521], [8.431, 13.237, 5.842], [5.719, 3.148, 2.852], [1.683, 12.928, 7.213], [8.786, 2.202, 11.411], [14.936, 13.805, 9.549], [7.732, 5.548, 11.582], [13.152, 8.676, 14.588], [8.012, 3.721, 0.023], [5.401, 9.152, 2.56], [0.201, 5.188, 6.859], [1.85, 1.526, 5.824], [12.331, 7.235, 11.631], [3.683, 4.916, 11.125], [10.038, 5.411, 11.147], [11.121, 9.443, 4.822], [6.759, 3.438, 11.228], [1.063, 1.174, 14.355], [0.837, 10.011, 1.846], [6.507, 11.885, 14.098], [3.146, 10.896, 4.538], [14.041, 8.188, 4.469], [12.77, 2.75, 6.387], [14.705, 2.204, 5.229], [7.547, 13.537, 10.911], [6.244, 11.301, 2.994], [7.685, 4.111, 3.711], [5.166, 5.298, 9.376], [14.729, 0.31, 11.922], [9.151, 10.237, 7.618]], "Te": [[9.606, 14.625, 4.042], [13.664, 10.85, 0.774], [6.265, 9.369, 13.938], [0.742, 7.619, 2.658], [7.378, 12.768, 1.306], [4.459, 12.861, 12.97], [7.938, 2.916, 5.964], [14.152, 12.701, 7.453], [7.535, 6.05, 14.05], [11.727, 7.153, 3.737], [1.34, 10.195, 11.102], [3.676, 4.499, 3.493], [5.225, 0.969, 4.008], [9.335, 0.129, 10.113], [6.837, 11.993, 9.052], [7.343, 7.567, 2.328], [9.674, 2.241, 13.775], [3.554, 6.479, 0.148], [2.569, 8.327, 9.441], [8.627, 12.401, 12.875], [2.492, 10.487, 0.008], [11.488, 3.464, 4.344], [0.023, 7.717, 6.791], [14.209, 0.946, 3.137], [6.096, 2.209, 0.567], [5.684, 0.01, 11.746], [3.284, 7.246, 12.236], [7.586, 6.355, 4.8], [8.701, 9.91, 10.041], [6.568, 14.33, 7.076], [11.578, 7.069, 0.876]]}}, "run_times": ["melt and quench on a learned NEP in LAMMPS, and an anneal on PET-MAD-S 1.6, 6 runs (100 atoms): 916 to 1,300 s each on 4 vCPUs (AMD EPYC).", "r²SCAN+rVV10 relaxation in VASP, 6 runs (100 atoms): 611 to 2,342 s each on 16 vCPUs (AMD EPYC, Intel Xeon).", "r²SCAN response to a field in VASP, 4 runs (100 atoms): 1,673 to 2,777 s each on 16 vCPUs (AMD EPYC, Intel Xeon).", "r²SCAN+rVV10 force constants in VASP, 4 runs (100 atoms): 589 to 992 s each on 16 vCPUs (AMD EPYC, Intel Xeon).", "r²SCAN+rVV10 elastic constants in VASP, 6 runs (100 atoms): 1,105 to 2,338 s each on 16 vCPUs (AMD EPYC, Intel Xeon).", "HSE06 levels in VASP, 4 runs (100 atoms): 146 to 283 s each on 16 vCPUs (AMD EPYC).", "r²SCAN optical spectrum in VASP, 4 runs (100 atoms): 564 to 742 s each on 16 vCPUs (AMD EPYC, Intel Xeon)."]}